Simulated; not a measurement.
{"formula": "FrPbBi", "space_group": "Imm2", "property": "Bader charges", "method": {"name": "r²SCAN+rVV10, with Bader's analysis of the density", "program": "our DFT code", "known_error": "In our tests on over 100 crystals, our DFT code's and VASP's mean charges of an element differed by 0.01 e in the median, and by about 0.3 e at most, in perchlorates, where our DFT code's match a calculation with all the electrons."}, "notes": ["A Bader charge is not an oxidation state: in a salt it's usually smaller, and in an alloy it also counts how the atoms share the space.", "Our own script averages the atoms' charges, and gives any maximum of the density on a bond between two like atoms of a non-metal or metalloid to those atoms.", "The values leave out spin–orbit coupling.", "The remaining notes are on the crystal's structure and ground state.", "Nearly all the compounds of Fr from which the hull is built are copies of like elements' compounds, so a missing competing phase is likelier than usual.", "The ground state's two gaps alone don't show whether spin–orbit coupling has inverted the bands.", "Without spin–orbit coupling, the gap in r²SCAN+rVV10 of a compound of Pb, Bi or Po can be far wider than the real one, as it is in PbTe and Bi₂Te₃."], "structure": {"cell": {"a": 7.042, "b": 7.299, "c": 10.156}, "sites": [["Fr", "2a", 0, 0, 0], ["Fr", "2b", 0, 0.5, 0.2528], ["Pb", "4d", 0, 0.2143, 0.6051], ["Bi", "4c", 0.216, 0, 0.3874]], "relaxed_in": "r²SCAN+rVV10", "starting_structure": "a guess, made by putting other elements into another crystal's structure, with its cell estimated from like compounds, by learned potentials and a fit to DFT's volumes"}, "values": {"mean_charges_e": {"Fr": 0.68, "Pb": -0.2, "Bi": -0.49}, "mean_basin_volumes_Å3": {"Fr": 44.1, "Pb": 41.3, "Bi": 45.1}}, "ground_state": {"method": "r²SCAN+rVV10", "program": "our DFT code", "energy_above_hull_meV_per_atom": 0, "magnetic_order": "none"}, "run_times": {"this_property": ["Our DFT code, r²SCAN+rVV10 single point with Bader charges (6 atoms, 144 k-points): 79 s on 4 vCPUs (Intel Xeon)."]}}